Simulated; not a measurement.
{"formula": "CoRh3", "space_group": "Pm-3m", "property": "Bader charges", "method": {"name": "r²SCAN, with Bader's analysis of the density", "program": "our DFT code", "known_error": "In our tests on over 100 crystals, our DFT code's and VASP's mean charges of an element differed by 0.01 e in the median, and by about 0.3 e at most, in perchlorates, where our DFT code's match a calculation with all the electrons."}, "notes": ["A Bader charge is not an oxidation state: in a salt it's usually smaller, and in an alloy it also counts how the atoms share the space.", "Our own script averages the atoms' charges, and gives any maximum of the density on a bond between two like atoms of a non-metal or metalloid to those atoms.", "Electrons between the atoms, as in an electride, count as an atom's unless the density has a maximum there.", "The remaining notes are on the crystal's structure and ground state.", "r²SCAN puts the magnetic metals Cr, Fe and Co too low in energy beside many of their compounds, so one that has been made can seem unstable, most of all where that element is among its competing phases.", "r²SCAN can give a metal moments that are too large, or that the real one lacks, and can choose the wrong order."], "caution": "The crystal's structure or ground state is in some doubt; see the notes after the results.", "values": {"mean_charges_e": {"Co": 0.51, "Rh": -0.17}, "mean_basin_volumes_Å3": {"Co": 10.1, "Rh": 14.3}}, "structure": {"cell": {"a": 3.759}, "sites": [["Co", "1a", 0, 0, 0], ["Rh", "3c", 0, 0.5, 0.5]], "relaxed_in": "r²SCAN", "starting_structure": "a calculated one from the Open Quantum Materials Database"}, "ground_state": {"method": "r²SCAN", "program": "our DFT code", "energy_above_hull_meV_per_atom": 35, "magnetic_order": "ferromagnetic"}, "notes_on_the_results": {"notes": ["The remaining notes are on the crystal's structure and ground state.", "Another structure of this formula, one built by analogy with a form of FeRh₃, in space group P6_3/mmc, lies 19 meV per atom below the crystal."]}, "run_times": {"this_property": ["Our DFT code, r²SCAN single point with Bader charges (4 atoms, 4,000 k-points, spin-polarised): 46 s on 4 vCPUs (AMD EPYC)."]}}